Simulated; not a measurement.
{"formula": "Cu0.625Ag0.375GaS2", "space_group": "I-42d", "property": "random alloy", "of": {"alloy": "Cu1-xAgxGaS2", "x": 0.375}, "method": {"name": "r²SCAN on a special quasirandom cell of 128 atoms, at 0 K and without the entropy of mixing; the gap is HSE06's without spin–orbit coupling, self-consistent on one k-point, plus what a dense mesh adds in the end members, and with degenerate band edges averaged", "program": "The DFT code, and icet 4.0 for the arrangement", "known_error": "In our tests on 14 alloys of tetrahedral semiconductors, the gap (with spin–orbit coupling, where that was calculated) was on average 0.2 eV narrower than the measured one (mostly at low temperature); outside the nitrides the bowing was on average 0.1 eV off, and usually too small; and six alloys' interaction parameters lay on average 0.03 eV from those fitted to phase diagrams, usually above."}, "notes": ["The distances are means over each shared site's 4 nearest atoms.", "The formation energy is relative to fcc Cu, fcc Ag, α-Ga and orthorhombic S₈."], "structure": {"cell": {"a": 5.457, "c": 10.555}, "sites": [[{"Cu": 0.625, "Ag": 0.375}, "4a", 0, 0, 0], ["Ga", "4b", 0, 0, 0.5], ["S", "8d", 0.2647, 0.25, 0.125]], "relaxed_in": "r²SCAN", "starting_structure": "one between the relaxed CuGaS2 and AgGaS2, both begun in the structure of CuGaS2, which is a measured one from the Crystallography Open Database"}, "values": {"band_gap_eV": 2.08, "band_gap_with_spin_orbit_eV": 2.07, "gap_type": "direct", "valence_top_at": "Γ", "conduction_bottom_at": "Γ", "bowing_at_this_x_eV": 0.46, "end_members_gaps_in_this_structure_eV": {"CuGaS2": 2.15, "AgGaS2": 2.25}, "mixing_energy_meV_per_atom": 13.1, "interaction_parameter_eV_per_shared_site": 0.223, "formation_energy_eV_per_atom": -0.67, "density_g_per_cm3": 4.52, "volume_Å3_per_atom": 19.64, "volume_above_vegards_law_percent": -0.1, "mean_nearest_neighbour_distances_Å": {"Cu–S": 2.32, "Ag–S": 2.51}}, "ground_state": {"method": "r²SCAN", "program": "dft", "energy_above_hull_meV_per_atom": 13}, "notes_on_the_results": {"notes": ["The structure is the supercell's average, in CuGaS2's symmetry, and the atoms lie up to 0.24 Å from its sites. A learned potential took the relaxation's first steps, and DFT finished it."]}, "run_times": {"this_property": ["r²SCAN single point, 2 runs (8 atoms): 7 s (75 k-points, spin-polarised) and 12 s (245 k-points) on 4 vCPUs.", "r²SCAN relaxation (8 atoms, 75 k-points, 4 steps): 6 s on 4 vCPUs (AMD EPYC 9R45).", "r²SCAN single point with band energies, 2 runs (8 atoms, 75 k-points): 4 s (bands at 3 k-points) and 11 s (bands at 61 k-points) on 4 vCPUs (AMD EPYC).", "The learned potential PET-MAD, first guess at the structure, which DFT may not use (8 atoms): 11 s on 4 vCPUs (AMD EPYC).", "r²SCAN single point, 5 runs (8 atoms): from 7 s (75 k-points, spin-polarised) to 10 s (128 k-points) on 4 vCPUs (AMD EPYC), summing to 40 s.", "r²SCAN relaxation, 2 runs (8 atoms, 75 k-points, 5 steps): 9 s each on 4 vCPUs (AMD EPYC).", "r²SCAN relaxation (128 atoms, 2×2×2 k-mesh, 4 steps): 2.5 min on 16 vCPUs (AMD EPYC).", "r²SCAN single point with band energies, 4 runs (8 atoms): from 4 s (16 k-points, bands at 2 k-points) to 10 s (75 k-points, bands at 38 k-points) on 4 vCPUs (AMD EPYC), summing to 26 s.", "r²SCAN single point with band energies (128 atoms, 1 k-point, bands at 1 k-point): 24 s on 16 vCPUs (AMD EPYC).", "The learned potential PET-MAD, relaxations of the shaken end members, with the choice of their supercell (128 atoms): 79 s on 4 vCPUs (Intel Xeon).", "HSE06 single point with band energies, 4 runs (8 atoms, bands at 2 k-points): from 14 s (16 k-points) to 20 s (5×5×5 k-mesh) on 16 vCPUs (AMD EPYC), summing to 68 s.", "icet and the learned potential PET-MAD, search for a special quasirandom structure, and its relaxation to start DFT from (128 atoms): 96 s on 4 vCPUs (Intel Xeon).", "r²SCAN+SOC single point with band energies, 2 runs (8 atoms, 16 k-points, bands at 2 k-points): 9 to 10 s each on 4 vCPUs (AMD EPYC).", "HSE06 single point with unfolded bands (128 atoms, 1 k-point, bands at 1 k-point): 23 min on 32 vCPUs (AMD EPYC).", "Together these used 14 vCPU-hours.", "Its runs, timed or not, include those on its pure end members."]}}